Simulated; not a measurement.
{"property": "XPS core-level shifts at a defect", "host": "crystalline InGaZnO₄, with Ga and Zn ordered in rows", "formula": "InGaZnO4", "space_group": "P2/m", "defect": "Si on a site of Ga", "symbol": "Si_Ga(+1)", "charge": 1, "series": ["Core-level shifts of the host's atoms around a guest on a site of Ga in crystalline InGaZnO₄, with Ga and Zn ordered in rows"], "method": "Every value is calculated by DFT, and not measured, in the plane-wave PAW program VASP 6.6.1. The cell has 168 sites, on a lattice from r²SCAN in our DFT code, with one mean-value k-point, a cutoff of 410 eV, a finer grid for the density than usual and the PAW files Ga_d_GW, In_d, O, Si_GW and Zn. The start is the lowest state of this charge in an earlier search of many sites, shapes and spins, in r²SCAN and HSE06. Its relaxation is in the meta-GGA r²SCAN, as a closed shell. That state's bonds, charges and core levels are used to choose at most three atoms, within 5.5 Å of the defect. On that structure, r²SCAN, the screened hybrid HSE06 and the GGA PBEsol give each one's binding energy as the difference of two total energies (ΔSCF), without and with a whole core hole. Its electron leaves the cell, the valence electrons relax, and the atoms and the other core electrons are held. The hole has no spin, and there is no spin–orbit coupling. Such an energy holds a constant of the PAW file, so only its shift is given, from a reference in the same supercell. Our own code aligns each cell with the perfect one by its far atoms' core levels, and takes out the potential of a charged defect's images, as Kumagai and Oba's point charges (Phys. Rev. B 89, 195205) in the crystal's calculated static permittivity. Bader charges are from critic2, with the smooth valence density summed in the whole density's basins, so they can differ from all-electron ones. The warm-ups start from neutral atoms' density, which in a charged cell draws a harmless warning from VASP's mixer (BRMIX).", "definitions": "A positive shift is to a higher binding energy. It's that between two peaks of one sample, with one Fermi level, in the limit of few defects. A defect that moves the Fermi level also moves all the peaks together, which isn't counted. A charged defect's own potential is counted, with no screening by free carriers or by a nearby defect of the other sign. The initial-state part is from the Kohn–Sham core level in the ground state, and the screening part is the rest, which is negative where the electrons screen the hole better than at the reference. The final state is the one that an SCF with a closed shell reached, and there are no satellites, widths or intensities. Few atoms lie beside a dilute defect, so a shift doesn't show that its peak could be seen. A small v is a vacancy.", "lab_check": "This method missed its lab check, whose mark was a mean miss of 25%. On 36 shifts of a host's atom with one or two known bonds changed, r²SCAN's mean miss was 0.63 eV, or 56% of the measured shifts' mean size (59% in HSE06 and 52% in PBEsol). Of the 34 that were measured at 0.3 eV or more, it gave 33 the right sign and 1 almost no shift, but it gave the smaller shift of Si–H in silicon the wrong sign. All are lines of O, C, Si, Ge or As, so no metal's line was checked, and none was measured at a lone defect in a bulk crystal. They are of the same bond at a surface, at an interface or in a film, where its strain, screening and charge differ. Our shift was too large in 13 of the 14 where our defect was charged (mostly O–H), and too small in 15 of the 22 where it was neutral. On 6 shifts between two forms of a guest, mostly in heavily doped or implanted samples, r²SCAN's mean miss was 2.55 eV (89%), with every sign right. Most of that miss is from two shifts in SiO₂ between forms of opposite charge, which it made about 2.5 times too large.", "known_error": "In our tests in r²SCAN, a cell about twice as large moved 35 shifts at 16 charged defects by a mean 0.02 eV (1.5% of their mean size) and at most 0.08, and 12 shifts at 6 neutral ones by a mean 0.04 eV (6%) and at most 0.15, at a deep defect in silicon. A cutoff of 600 eV with harder PAW files for the light elements moved 20 shifts by a mean 0.01 eV (0.7%). Like atoms' core levels in the perfect cells differ by up to 0.04 eV, and mostly by under 0.01, so a shift of under 0.1 eV means little. Searching 61 defects again, with three times the random moves, found a lower state at 7 of their 183 stable charges (4%).", "notes": ["Si's own line isn't given, as this defect is the reference for Si's other forms in this crystal."], "lines": [{"line": "O 1s", "atom": "O2", "which": "the O whose bonds the defect changes most, or one of several such, which is on or near a site of its own, 1.6 Å from the nearest part of the defect", "neighbours_in_r²SCAN": "1 Si at 1.64 Å and 2 Zn at 2.04 Å", "Bader_charge_in_r²SCAN_e": -1.51, "against": "the line of O on the same kind of site in the perfect crystal", "shift_eV": {"r²SCAN": 0.9, "HSE06": 0.91, "PBEsol": 0.8}, "shift_from_the_mean_line_of_all_its_sites_eV": {"r²SCAN": 0.97, "HSE06": 0.97, "PBEsol": 0.89}, "agreement_between_methods": "The three methods agree on the sign. They span 0.11 eV, or 13% of their mean size.", "parts_in_r²SCAN_eV": {"initial_state": 0.48, "screening": 0.42}, "alignment_and_images_included_in_r²SCAN_eV": 0.28, "reference_sites_in_r²SCAN": [{"is_this_atom's": true, "share": 0.25, "neighbours": "2 Ga at 1.88 to 2.15 Å and 2 Zn at 1.97 to 1.98 Å", "Bader_charge_e": -1.3, "shift_from_the_mean_eV": 0.07}, {"share": 0.25, "neighbours": "2 Ga at 1.89 to 1.90 Å and 2 Zn at 1.99 to 2.34 Å", "Bader_charge_e": -1.3, "shift_from_the_mean_eV": 0.27}, {"share": 0.25, "neighbours": "1 Zn at 1.98 Å and 3 In at 2.15 to 2.17 Å", "Bader_charge_e": -1.28, "shift_from_the_mean_eV": -0.24}, {"share": 0.25, "neighbours": "1 Ga at 1.94 Å and 3 In at 2.21 to 2.23 Å", "Bader_charge_e": -1.3, "shift_from_the_mean_eV": -0.1}]}, {"line": "O 1s", "atom": "O3", "which": "of the O at and around the defect, the one with the largest initial-state shift, which is on or near a site of its own, 1.7 Å from the nearest part of the defect", "neighbours_in_r²SCAN": "1 Si at 1.67 Å, 1 Ga at 2.00 Å and 1 Zn at 2.10 Å", "Bader_charge_in_r²SCAN_e": -1.49, "against": "the line of O on the same kind of site in the perfect crystal", "shift_eV": {"r²SCAN": 1.05, "HSE06": 1.07, "PBEsol": 0.96}, "shift_from_the_mean_line_of_all_its_sites_eV": {"r²SCAN": 1.32, "HSE06": 1.34, "PBEsol": 1.22}, "agreement_between_methods": "The three methods agree on the sign. They span 0.11 eV, or 11% of their mean size.", "parts_in_r²SCAN_eV": {"initial_state": 0.73, "screening": 0.32}, "alignment_and_images_included_in_r²SCAN_eV": 0.28, "reference_sites_in_r²SCAN": [{"share": 0.25, "neighbours": "2 Ga at 1.88 to 2.15 Å and 2 Zn at 1.97 to 1.98 Å", "Bader_charge_e": -1.3, "shift_from_the_mean_eV": 0.07}, {"is_this_atom's": true, "share": 0.25, "neighbours": "2 Ga at 1.89 to 1.90 Å and 2 Zn at 1.99 to 2.34 Å", "Bader_charge_e": -1.3, "shift_from_the_mean_eV": 0.27}, {"share": 0.25, "neighbours": "1 Zn at 1.98 Å and 3 In at 2.15 to 2.17 Å", "Bader_charge_e": -1.28, "shift_from_the_mean_eV": -0.24}, {"share": 0.25, "neighbours": "1 Ga at 1.94 Å and 3 In at 2.21 to 2.23 Å", "Bader_charge_e": -1.3, "shift_from_the_mean_eV": -0.1}]}, {"line": "Ga 2p", "atom": "Ga7", "which": "of the Ga at and around the defect, the one with the largest initial-state shift, which is on or near a site of its own, 3.3 Å from the nearest part of the defect", "neighbours_in_r²SCAN": "5 O at 1.87 to 2.09 Å", "Bader_charge_in_r²SCAN_e": 1.93, "against": "the line of Ga in the perfect crystal", "shift_eV": {"r²SCAN": 0.55, "HSE06": 0.57, "PBEsol": 0.52}, "agreement_between_methods": "The three methods agree on the sign. They span 0.05 eV, or 9% of their mean size.", "parts_in_r²SCAN_eV": {"initial_state": 0.53, "screening": 0.02}, "alignment_and_images_included_in_r²SCAN_eV": 0.26, "reference_sites_in_r²SCAN": [{"neighbours": "5 O at 1.88 to 2.15 Å", "Bader_charge_e": 1.93}]}], "structure_in_r²SCAN": {"shape": "One Si lies 0.30 Å from a 5-fold site of Ga, with 4 O at 1.64 to 1.67 Å.", "largest_force_eV_per_Å": 0.03, "triplet_above_the_closed_shell_at_this_structure_and_k_point_eV": 2.59, "nearest_and_most_shifted_atoms": {"columns": "atom, x, y and z (Å from the defect's middle), Bader charge (e), and initial-state shift (eV; Ga 2p, In 3d, O 1s and Zn 2p) from its own site in the perfect crystal, or for one of the defect's own atoms from its reference", "rows": ["Si1 0.000 0.000 0.000 +3.20 –", "O2 1.378 0.795 -0.383 -1.51 +0.48", "O3 0.025 -1.617 -0.399 -1.49 +0.73", "O4 -1.389 0.828 -0.401 -1.49 +0.72", "O5 -0.031 -0.019 1.674 -1.49 +0.69", "O6 0.035 0.019 -2.636 -1.29 -0.13", "Ga7 -1.616 2.809 -0.293 +1.93 +0.53", "Ga8 1.631 -2.802 -0.292 +1.93 +0.53", "Zn9 1.640 2.809 -0.203 +1.34 +0.42", "Zn10 3.260 0.023 -0.205 +1.35 +0.43", "Zn11 -1.669 -2.838 -0.235 +1.34 +0.50", "Zn12 -3.303 -0.034 -0.235 +1.34 +0.51", "In13 1.687 0.971 2.852 +1.94 +0.36", "In14 -1.692 0.952 2.856 +1.95 +0.36", "Ga15 1.590 0.918 -2.930 +1.91 +0.24", "In16 -0.017 -1.948 2.857 +1.95 +0.36", "O17 -1.631 2.780 -2.382 -1.29 +0.50"]}, "primitive_cell_Å": ["6.6346 0.0248 0.0275", "-1.6479 2.8543 0.0000", "1.6985 0.9806 8.6074"], "supercell_matrix": [[-2, -3, 1], [0, 3, -1], [-1, -3, -1]], "nearest_image_Å": 13.2}, "run_times": ["r²SCAN relaxation in VASP, with core levels and a triplet's single point (168 atoms): 1,553 s on 16 vCPUs (Intel Xeon).", "r²SCAN relaxation of the perfect cell in VASP, with core levels (168 atoms): 1,183 s on 16 vCPUs (AMD EPYC).", "r²SCAN single point in VASP, and its Bader charges in critic2, 2 runs (168 atoms): 760 to 1,030 s each on 16 vCPUs (AMD EPYC).", "r²SCAN single points without a core hole and with each, in VASP, from a semilocal warm-up, 3 runs (168 atoms): 829 to 2,516 s each on 16 vCPUs (AMD EPYC, Intel Xeon).", "HSE06 single point without a core hole, in VASP, from a semilocal warm-up, 2 runs (168 atoms): 2,686 to 3,777 s each on 16 vCPUs (AMD EPYC, Intel Xeon).", "HSE06 single point with a core hole, in VASP, from a semilocal warm-up, 8 runs (168 atoms): 2,747 to 4,663 s each on 16 vCPUs (AMD EPYC, Intel Xeon).", "PBEsol single points without a core hole and with each, in VASP, from a semilocal warm-up, 3 runs (168 atoms): 487 to 3,202 s each on 16 vCPUs (AMD EPYC).", "PBEsol single point without a core hole, in VASP, from a semilocal warm-up (168 atoms): 293 s on 16 vCPUs (AMD EPYC)."]}